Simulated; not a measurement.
{"molecule": "B(SiMe3)Cl2", "what": "The cross section and rate for the ionisation of dichloro(trimethylsilyl)borane by electrons, with its polarisability, in the gas", "formula": "C3H9BCl2Si", "ligands": {"SiMe3": "trimethylsilyl"}, "about": "Each species is calculated as one molecule in vacuum, in its lowest form found. Molecules are chosen to fill series, and some have never been made.", "series": ["The ions of M(SiMe3)Cl2, in the gas", "The ions of BCl2X, in the gas", "The ions of B(SiMe3)X2, in the gas"], "method": {"structure": "The lowest form found of the neutral, a singlet, from starts that the learned potential OrbMol-v2 proposed. It was relaxed in ωB97X-D3(BJ), in PySCF.", "cross_section": "The binary-encounter-Bethe (BEB) model of Kim and Rudd (Phys. Rev. A 50, 3954), a formula with no fitted constant, on the binding and kinetic energies of Hartree–Fock orbitals from PySCF 2.15.1. Those are in def2-TZVP. The level with the largest share (96%) of the orbital that ωB97X-D3(BJ)'s ion lacks is moved to ωB97M-V's vertical ionisation energy, as is any that lies above that, and the others keep Hartree–Fock's energies, which are often too deep. The rates depend strongly on those levels, so they're rougher than the peak. It's the total over all the ions that a collision gives, but leaves out excitation followed by autoionisation. Orbitals of like energies are listed together. Atoms beyond Ne have that basis uncontracted, and SBKJC core potentials, after Huo and Kim (Chem. Phys. Lett. 319, 576). Ionisation from those cores is left out.", "on_G₀W₀'s_levels": "The same sum, on ωB97X-D3(BJ)'s orbitals in that basis, with their binding energies from PySCF's G₀W₀ (density-fitted, by analytic continuation), and with no level moved. Each estimates a band of the photoelectron spectrum, without spin–orbit coupling, though beyond about 20 eV a real band often breaks up into satellites. Levels that DFT puts deeper than 40 eV only keep DFT's energies, and are marked so. A level's make-up is Löwdin's, in the free atoms' orbitals.", "dipole_and_polarisability": "ωB97M-V without its VV10 term, in PySCF, with all electrons in x2c-TZVPPall and diffuse functions. The polarisability is the electronic part alone, from the dipole in small static fields."}, "checks_against_measurements": ["On 13 measured peak cross sections of main-group molecules (etchants, CO2 and halides of Si, Ga, Ge and Sn), BEB on Hartree–Fock's levels is off by a mean of 1.54 Å² (20.6%), and it misses the limits that were set beforehand (20% in values, 50% in their differences, and 85% of those with the right sign). Its mean signed error is -9.8%, and its largest is 3.71 Å². Its differences between related molecules are 38% off, and 10 of the 11 that are clearly not zero have the right sign. On those 13, BEB on G₀W₀'s levels is off by 22.7%, and misses the limits too. On 7 more (alcohols, oxides of nitrogen and C2H2), which are too few to judge, the two are off by 12.5% and 20.6%, or 16.1% and 19.5% with a rough value for SiMe4.", "The rates, and the cross sections away from the peak, aren't checked.", "On 240 measured photoelectron bands up to 20 eV, of 50 small closed-shell molecules with no metal (matched in order), G₀W₀ is off by a mean of 0.24 eV (1.6%) and at most 1.0 eV, which passes the limit of 3% that was set beforehand. On 58 measured first bands of closed shells, many with heavy atoms, G₀W₀ is off by a mean of 0.15 eV (1.3%) and at most 0.5 eV, which passes the limit of 3% that was set beforehand. Radicals' aren't checked.", "On 16 measured polarisabilities (of hydrides, halides, three metallocenes and OsO4), ωB97M-V is off by a mean of 0.31 Å³ (3.6%), which passes the limit of 6% that was set beforehand, as do its trends. It had no case like this one, so this counts as unchecked."], "vertical_ionisation_energy_eV": {"ωB97M-V": 9.7, "PBE0-D3(BJ)": 9.44, "r²SCAN-D4": 9.24, "B2GP-PLYP-D3(BJ)": 9.63, "CCSD(T)": 9.81}, "Hartree–Fock_orbitals_[binding_eV,kinetic_eV,electrons]": [[10.7, 26.6, 2, "moved to the ionisation energy"], [11.9, 28.2, 4], [12.3, 25.6, 2], [12.6, 23.7, 2], [14.0, 22.5, 4], [14.7, 26.3, 4], [14.9, 25.2, 2], [15.3, 24.3, 4], [15.7, 23.0, 4], [17.1, 22.0, 2], [19.1, 23.2, 2], [25.2, 33.0, 4], [26.4, 28.1, 2], [29.8, 15.6, 2], [31.0, 15.5, 2], [209.4, 296.9, 2], [304.9, 435.9, 6]], "BEB_cross_section_Å²": {"10 eV": 0.0468, "12 eV": 0.384, "15 eV": 2.01, "20 eV": 6.69, "30 eV": 13.3, "50 eV": 18.5, "70 eV": 19.5, "100 eV": 18.8, "200 eV": 14.6, "500 eV": 8.37, "1000 eV": 5.03}, "its_peak": {"eV": 71, "Å²": 19.5}, "BEB_rate_coefficient_for_Maxwellian_electrons_m³_per_s": {"kT = 2 eV": {"value": 3.3e-16, "with_the_methods'_highest_and_lowest_ionisation_energies": [3.2e-16, 3.9e-16]}, "kT = 3 eV": {"value": 3.1e-15, "with_the_methods'_highest_and_lowest_ionisation_energies": [3.1e-15, 3.4e-15]}, "kT = 5 eV": {"value": 2.3e-14, "with_the_methods'_highest_and_lowest_ionisation_energies": [2.3e-14, 2.4e-14]}, "kT = 10 eV": {"value": 1.3e-13, "with_the_methods'_highest_and_lowest_ionisation_energies": [1.3e-13, 1.3e-13]}}, "on_G₀W₀'s_levels": {"G₀W₀_levels_[binding_eV,kinetic_eV,electrons,make-up]": [[10.0, 27.0, 2, "37% Cl 3p"], [11.1, 28.8, 4, "65% C 2p"], [11.6, 26.0, 2, "89% Cl 3p"], [12.0, 24.0, 2, "99% Cl 3p"], [13.2, 23.2, 4, "62% Cl 3p"], [13.8, 26.8, 4, "56% C 2p, 37% H 1s"], [14.0, 25.0, 2, "52% C 2p, 32% H 1s"], [14.5, 24.4, 4, "53% C 2p, 30% H 1s"], [14.7, 24.1, 2, "58% Cl 3p"], [14.8, 22.3, 2, "51% C 2p, 26% H 1s"], [15.8, 22.2, 2, "33% Cl 3p, 27% C 2p"], [17.4, 23.9, 2, "32% Cl 3p, 21% B 2s"], [22.2, 33.9, 4, "52% C 2s, 37% H 1s"], [23.1, 28.1, 2, "48% C 2s, 31% H 1s"], [25.3, 15.7, 2, "79% Cl 3s, 20% B 2p"], [26.2, 15.8, 2, "73% Cl 3s"], [188.8, 296.4, 2, "99% B 1s", "DFT's"], [279.0, 435.5, 6, "99% C 1s", "DFT's"]], "BEB_cross_section_Å²": {"12 eV": 0.515, "15 eV": 2.79, "20 eV": 8.19, "30 eV": 15.5, "50 eV": 20.9, "70 eV": 21.7, "100 eV": 20.7, "200 eV": 15.9, "500 eV": 9.09, "1000 eV": 5.44}, "its_peak": {"eV": 68, "Å²": 21.7}, "BEB_rate_coefficient_for_Maxwellian_electrons_m³_per_s": {"kT = 2 eV": 4.2e-16, "kT = 3 eV": 3.9e-15, "kT = 5 eV": 2.8e-14, "kT = 10 eV": 1.5e-13}, "agreement": "Its first level, at 10.01 eV, is 3% above ωB97M-V's vertical ionisation energy. Its peak is 12% above that on Hartree–Fock's levels, and its rate at kT = 3 eV is 25% above theirs."}, "in_ωB97M-V": {"dipole_moment_D": 1.5, "mean_polarisability_Å³": 15.8}, "atoms_in_ωB97X-D3(BJ)_Å": "B 0.000 0.000 0.000; C 2.401 -2.041 0.343; Si 2.005 -0.226 0.101; C 2.798 0.427 -1.464; C 2.590 0.759 1.587; H 3.487 -2.192 0.454; H 1.909 -2.432 1.247; H 2.062 -2.645 -0.513; H 2.452 -0.129 -2.349; H 3.895 0.338 -1.416; H 2.549 1.488 -1.618; H 3.680 0.659 1.711; H 2.360 1.830 1.476; H 2.111 0.403 2.513; Cl -0.758 1.101 -1.133; Cl -1.048 -0.877 1.099", "run_times": ["ωB97X-D3(BJ) relaxations of a neutral species, with its vibrations, and its single points in four functionals and with spin–orbit coupling, and its ions at that structure, its Hartree–Fock orbitals and its dipole in small fields, in PySCF (16 atoms): 769 s on 8 vCPUs (AMD EPYC).", "ωB97X-D3(BJ) single points of a neutral and its cation, with the neutral's Hartree–Fock orbitals and G0W0 levels, in PySCF (16 atoms): 126 s on 8 vCPUs (AMD EPYC)."]}